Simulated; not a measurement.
{"formula": "CaSc2O4", "space_group": "Cmcm", "property": "Bader charges", "method": {"name": "r²SCAN, with Bader's analysis of the density", "program": "our DFT code", "known_error": "In our tests on over 100 crystals, our DFT code's and VASP's mean charges of an element differed by 0.01 e in the median, and by about 0.3 e at most, in perchlorates, where our DFT code's match a calculation with all the electrons."}, "notes": ["A Bader charge is not an oxidation state: in a salt it's usually smaller, and in an alloy it also counts how the atoms share the space.", "Our own script averages the atoms' charges, and gives any maximum of the density on a bond between two like atoms of a non-metal or metalloid to those atoms.", "The remaining notes are on the crystal's structure and ground state.", "The gap in r²SCAN is typically 20 to 30% too narrow, by our tests."], "structure": {"cell": {"a": 3.111, "b": 10.277, "c": 10.363}, "sites": [["Ca", "4c", 0, 0.1121, 0.25], ["Sc", "8f", 0, 0.3663, 0.0724], ["O", "4a", 0, 0, 0], ["O", "4c", 0, 0.4505, 0.25], ["O", "8f", 0, 0.2657, 0.61]], "relaxed_in": "r²SCAN", "starting_structure": "a calculated one from the Alexandria database"}, "values": {"mean_charges_e": {"Ca": 1.57, "Sc": 2.06, "O": -1.42}, "mean_basin_volumes_Å3": {"Ca": 11.2, "Sc": 8.4, "O": 13.7}}, "ground_state": {"method": "r²SCAN", "program": "our DFT code", "energy_above_hull_meV_per_atom": 16, "magnetic_order": "none"}, "notes_on_the_results": {"notes": ["The remaining notes are on the crystal's structure and ground state.", "The crystal lies 16 meV per atom above another structure of this formula, a measured one (COD 1528585) in space group Pnma."]}, "run_times": {"this_property": ["Our DFT code, r²SCAN single point with Bader charges (14 atoms, 240 k-points): 16 s on 4 vCPUs (AMD EPYC)."]}}